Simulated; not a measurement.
{"what": "Decomposition of Hdmap in the gas", "formula": "C5H13NO", "abbreviations": {"Hdmap": "1-dimethylamino-2-propanol, C5H13NO"}, "about": "The first step by which one uncharged molecule falls into two, in the gas, which competes with atomic layer deposition. Routes of several steps, chains of radicals, reactions between molecules and those on surfaces weren't searched, and any of them can be far faster. The molecule is a precursor, a co-reactant or a possible by-product of a cycle that deposits a conductor, and may never have been made. Formulas show which atoms are joined, and no multiple bonds.", "method": {"program": "The DFT code, in Gaussian basis sets, with all electrons and scalar relativity (X2C), but for the values that are marked as in plane waves.", "search": "The learned potential OrbMol-v2 searched each species' shapes, conformers and spins. It also ranked the breaking of every bond outside a ring, and the usual eliminations, in which an atom or group moves through a ring of up to six to another that then leaves. It sought the saddles of up to six with low products. DFT followed the loss of each ligand from a metal, and what the potential found likeliest of the rest. Retro-ene steps, those that break two bonds of a ring, and most within one alkyl group weren't searched.", "structures": "The lowest few forms of each low spin, and the saddles, were relaxed in PBE0-D3(BJ), which also gave the harmonic vibrations. That used x2c-TZVPPall on C and H, and the energies' basis on other atoms.", "energies": "Single points on those structures, each with a search for lower electronic states, in x2c-TZVPPall (quadruple zeta from K on) with added diffuse functions, and with no counterpoise correction. Open shells are unrestricted, and so is a singlet where that lowers it. Each species has the spin that is lowest in ωB97M-V, which is the main method, and a saddle has the molecule's. ωB97M(2) is a double hybrid, which can fail badly for a partly filled d shell.", "CCSD(T)": "On restricted Hartree–Fock orbitals, in x2c-TZVPPall, plus MP2's change on going to x2c-QZVPPall with added diffuse functions. Hf to Hg instead have cc-pwCVTZ-PP and cc-pwCVQZ-PP, with core potentials. The valence is correlated, with any shells just under it. It isn't extrapolated to a complete basis.", "plane_waves": "Four functionals that are used on metals' surfaces are shown for comparison, and enter no rate. They are PAW single points on the same structures and spins, with 10 Å or more between periodic images, and cutoffs centred on 510 or 570 eV. RPBE has no dispersion, and optB88-vdW is close kin to rev-vdW-DF2, so their agreement shows little.", "thermal_terms": "An ideal gas of rigid rotors with unscaled harmonic vibrations, in one conformer. The entropy of modes under about 100 cm⁻¹ is damped by Grimme's formula. All the methods share these terms, and the spin–orbit shift.", "charges_and_bond_orders": "Intrinsic charges come from the DFT code's own form of intrinsic atomic orbitals, and bond orders are Wiberg–Mayer indices in similar orbitals.", "rates": "A channel with a saddle has transition-state theory's rate, with no tunnelling. One without is a rough ceiling, as no path was calculated: the equilibrium constant, times the rate at which its products would rejoin at every collision of hard spheres 5 Å across. That ceiling and kT/h cap every channel. A barrier to rejoining, a change of spin or the need to line up can make the real rate lower by powers of ten. Each is then slowed to 100 Pa of N2 by Lindemann and Hinshelwood's formula, with strong collisions and harmonic states. They're forward rates alone, and an error of 10 kJ/mol changes one 8-fold at 300 °C. The shared entropies' error can be tenfold too, and isn't in the spread."}, "check_against_measurements": "On 36 measured main-group bond enthalpies (nearly all to H, halogens or alkyls, and none of them to Ga or In), ωB97M-V is off by a mean of 10 kJ/mol (3.1%), and passes the marks that were set beforehand. A check on 9 measured activation energies (of β-hydride elimination from alkyls of B, Al and Ga, and of the decay of SiH4, Si2H6 and GeH4) missed its marks, as only 5 gave a saddle in PBE0. With ωB97M-V added for such saddles, 9 of the same cases give one, and ωB97M-V is off by a mean of 10 kJ/mol (6.3%), and most on Si2H6, whose saddle lies under its products. Its changes between like molecules are 83% off, and too few are clear for a verdict. Those had too few cases like this molecule's fastest channel to check it. Against 5 measured rates of silanes' and aluminium alkyls' eliminations at high pressure, the rates were off by a mean factor of 18.1 in ωB97M-V, 19.8 in PBE0-D3(BJ) and 86.0 in r²SCAN-D4. As free-energy barriers, in ωB97M-V, 8 differences between them of over 0.2 eV (0.68 on average) were 29% off, and 100% had the right sign. So ωB97M-V missed our pass mark (tenfold, with differences under 50% off and 85% right in sign). No transition metal's rate was checked, nor the slowing at low pressure.", "searched": {"starts_of_the_molecule": 32, "channels_ranked_by_the_learned_potential": 14, "saddles_sought": 4, "saddles_that_it_found": 3}, "doubts": ["Some of these results are doubtful; see the notes after them."], "channels": [{"reaction": "Hdmap → CH3N(CH2)CH3 + CH3CHOH", "how": "a covalent bond breaks", "products_less_the_molecule": {"enthalpy_at_298_K_kJ_per_mol": {"ωB97M-V": 329.6, "PBE0-D3(BJ)": 313.7, "r²SCAN-D4": 295.9, "ωB97M(2)": 338.2, "CCSD(T)": 337.3}, "agreement": "They agree on its sign, and span 42 kJ/mol, or 13% of ωB97M-V's.", "the_same_in_plane_waves": {"rev-vdW-DF2": 308.4, "r²SCAN+rVV10": 298.5, "optB88-vdW": 304.0, "RPBE": 261.3}, "PBE0-D3(BJ)_entropy_at_298_K_and_1_bar_J_per_mol_K": 209}, "ceiling_on_the_forward_rate_at_300_°C": {"log10_per_s_in_100_Pa_of_N2": {"ωB97M-V": -9.1, "PBE0-D3(BJ)": -7.6, "r²SCAN-D4": -6.0, "ωB97M(2)": -9.8, "CCSD(T)": -9.8}, "in_ωB97M-V": {"at_high_pressure": {"log10_per_s": -9.1, "Arrhenius_energy_kJ_per_mol": 332, "log10_of_the_prefactor_per_s": 21.2}, "log10_of_the_share_of_10_Pa_of_this_reactant_that_this_step_alone_would_split_at_equilibrium": -7.4}}}, {"reaction": "Hdmap → CH3NCH2CH(CH3)OH + CH3", "how": "a covalent bond breaks", "products_less_the_molecule": {"enthalpy_at_298_K_kJ_per_mol": {"ωB97M-V": 324.9, "PBE0-D3(BJ)": 313.1, "r²SCAN-D4": 285.9, "ωB97M(2)": 332.2, "CCSD(T)": 325.3}, "agreement": "They agree on its sign, and span 46 kJ/mol, or 14% of ωB97M-V's.", "the_same_in_plane_waves": {"rev-vdW-DF2": 319.7, "r²SCAN+rVV10": 288.6, "optB88-vdW": 310.9, "RPBE": 271.3}, "PBE0-D3(BJ)_entropy_at_298_K_and_1_bar_J_per_mol_K": 183}, "ceiling_on_the_forward_rate_at_300_°C": {"log10_per_s_in_100_Pa_of_N2": {"ωB97M-V": -10.0, "PBE0-D3(BJ)": -8.9, "r²SCAN-D4": -6.4, "ωB97M(2)": -10.6, "CCSD(T)": -10.0}, "in_ωB97M-V": {"at_high_pressure": {"log10_per_s": -10.0, "Arrhenius_energy_kJ_per_mol": 325, "log10_of_the_prefactor_per_s": 19.7}, "log10_of_the_share_of_10_Pa_of_this_reactant_that_this_step_alone_would_split_at_equilibrium": -8.0}}}, {"reaction": "Hdmap → CH3CHCHN(CH3)CH3 + H2O", "how": "H moves from C to O through a ring of 4 atoms, and the bond between that O and C breaks", "products_less_the_molecule": {"enthalpy_at_298_K_kJ_per_mol": {"ωB97M-V": 41.7, "PBE0-D3(BJ)": 43.0, "r²SCAN-D4": 38.1, "ωB97M(2)": 43.3, "CCSD(T)": 39.8}, "agreement": "They agree on its sign, and span 5 kJ/mol, or 13% of ωB97M-V's.", "the_same_in_plane_waves": {"rev-vdW-DF2": 34.6, "r²SCAN+rVV10": 42.2, "optB88-vdW": 33.6, "RPBE": 1.7}, "PBE0-D3(BJ)_entropy_at_298_K_and_1_bar_J_per_mol_K": 167}, "saddle": {"notes": "It's the lowest of 24 tries with the learned potential, refined in PBE0-D3(BJ). Only the potential's own saddle, which lies close by, was followed downhill to both sides.", "over_the_molecule": {"enthalpy_at_298_K_kJ_per_mol": {"ωB97M-V": 277.5, "PBE0-D3(BJ)": 272.9, "r²SCAN-D4": 257.1, "ωB97M(2)": 281.3, "CCSD(T)": 284.5}, "agreement": "They agree on its sign, and span 27 kJ/mol, or 10% of ωB97M-V's.", "the_same_in_plane_waves": {"rev-vdW-DF2": 240.9, "r²SCAN+rVV10": 258.9, "optB88-vdW": 243.5, "RPBE": 233.8}, "PBE0-D3(BJ)_entropy_at_298_K_and_1_bar_J_per_mol_K": 10}, "in_PBE0-D3(BJ)": {"imaginary_wavenumber_cm⁻¹": 2001, "breaking": [{"bond": "C–H", "length_Å": 1.383, "PBE0_order": 0.41}, {"bond": "C–O", "length_Å": 1.918, "PBE0_order": 0.46}], "forming": [{"bond": "O–H", "length_Å": 1.275, "PBE0_order": 0.37}], "atoms_Å": "C 0.000 0.000 0.000; H -1.074 -0.003 0.172; H 0.309 1.012 -0.281; H 0.230 -0.663 -0.834; C 0.761 -0.394 1.212; H 0.472 0.066 2.151; O -0.034 -2.103 1.566; H -0.181 -2.215 2.512; C 2.066 -0.936 1.121; H 1.215 -2.006 1.328; H 2.524 -0.943 0.123; N 2.941 -0.778 2.242; C 3.662 0.478 2.209; H 2.957 1.309 2.165; H 4.263 0.588 3.115; H 4.337 0.556 1.339; C 3.850 -1.892 2.385; H 4.540 -1.992 1.529; H 3.285 -2.821 2.471; H 4.452 -1.767 3.287"}}, "forward_rate_at_300_°C": {"log10_per_s_in_100_Pa_of_N2": {"ωB97M-V": -11.7, "PBE0-D3(BJ)": -11.2, "r²SCAN-D4": -9.8, "ωB97M(2)": -12.0, "CCSD(T)": -12.3}, "in_ωB97M-V": {"at_high_pressure": {"log10_per_s": -11.7, "Arrhenius_energy_kJ_per_mol": 284, "log10_of_the_prefactor_per_s": 14.3}, "log10_of_the_share_of_10_Pa_of_this_reactant_that_this_step_alone_would_split_at_equilibrium": 0.0}}}, {"reaction": "Hdmap → CH3N(CH3)CH2CHCH2 + H2O", "how": "H moves from C to O through a ring of 4 atoms, and the bond between that O and C breaks", "products_less_the_molecule": {"enthalpy_at_298_K_kJ_per_mol": {"ωB97M-V": 67.7, "PBE0-D3(BJ)": 76.7, "r²SCAN-D4": 72.7, "ωB97M(2)": 68.2, "CCSD(T)": 62.2}, "agreement": "They agree on its sign, and span 15 kJ/mol, or 21% of ωB97M-V's.", "the_same_in_plane_waves": {"rev-vdW-DF2": 67.5, "r²SCAN+rVV10": 76.5, "optB88-vdW": 65.4, "RPBE": 38.0}, "PBE0-D3(BJ)_entropy_at_298_K_and_1_bar_J_per_mol_K": 162}, "saddle": {"notes": "It's the lowest of 32 tries with the learned potential, refined in PBE0-D3(BJ). Only the potential's own saddle, which lies close by, was followed downhill to both sides.", "over_the_molecule": {"enthalpy_at_298_K_kJ_per_mol": {"ωB97M-V": 271.5, "PBE0-D3(BJ)": 268.2, "r²SCAN-D4": 254.7, "ωB97M(2)": 275.4, "CCSD(T)": 277.5}, "agreement": "They agree on its sign, and span 23 kJ/mol, or 8% of ωB97M-V's.", "the_same_in_plane_waves": {"rev-vdW-DF2": 239.9, "r²SCAN+rVV10": 255.6, "optB88-vdW": 244.0, "RPBE": 240.9}, "PBE0-D3(BJ)_entropy_at_298_K_and_1_bar_J_per_mol_K": -2}, "in_PBE0-D3(BJ)": {"imaginary_wavenumber_cm⁻¹": 1868, "breaking": [{"bond": "C–H", "length_Å": 1.477, "PBE0_order": 0.37}, {"bond": "C–O", "length_Å": 1.792, "PBE0_order": 0.53}], "forming": [{"bond": "O–H", "length_Å": 1.203, "PBE0_order": 0.43}], "atoms_Å": "C 0.000 0.000 0.000; H -0.448 -0.250 1.385; H -0.576 0.779 -0.484; H 0.135 -0.913 -0.570; C 1.047 0.381 0.885; H 1.228 1.435 1.064; O 0.119 0.090 2.390; H 0.580 -0.615 2.869; C 2.237 -0.522 1.023; H 1.943 -1.527 0.711; H 2.979 -0.163 0.284; N 2.803 -0.616 2.353; C 3.305 0.652 2.835; H 2.498 1.381 2.896; H 3.714 0.522 3.838; H 4.102 1.061 2.190; C 3.828 -1.634 2.401; H 4.694 -1.397 1.760; H 3.417 -2.591 2.076; H 4.186 -1.746 3.426"}}, "forward_rate_at_300_°C": {"log10_per_s_in_100_Pa_of_N2": {"ωB97M-V": -11.7, "PBE0-D3(BJ)": -11.4, "r²SCAN-D4": -10.2, "ωB97M(2)": -12.1, "CCSD(T)": -12.2}, "in_ωB97M-V": {"at_high_pressure": {"log10_per_s": -11.7, "Arrhenius_energy_kJ_per_mol": 278, "log10_of_the_prefactor_per_s": 13.6}, "log10_of_the_share_of_10_Pa_of_this_reactant_that_this_step_alone_would_split_at_equilibrium": 0.0}}}, {"reaction": "Hdmap → CH3C(CH2)OH + HN(CH3)2", "how": "an elimination", "products_less_the_molecule": {"enthalpy_at_298_K_kJ_per_mol": {"ωB97M-V": 62.7, "PBE0-D3(BJ)": 67.8, "r²SCAN-D4": 59.1, "ωB97M(2)": 67.0, "CCSD(T)": 65.8}, "agreement": "They agree on its sign, and span 9 kJ/mol, or 14% of ωB97M-V's.", "the_same_in_plane_waves": {"rev-vdW-DF2": 59.8, "r²SCAN+rVV10": 62.9, "optB88-vdW": 57.8, "RPBE": 16.1}, "PBE0-D3(BJ)_entropy_at_298_K_and_1_bar_J_per_mol_K": 180}, "saddle": "In 48 tries the learned potential found no saddle that joins these, which doesn't show that there is none. It has no rate."}], "these_channels_together": {"conditions": "10 Pa of the vapour in 100 Pa of N2. In ωB97M-V at 300 °C the fastest is Hdmap → CH3N(CH2)CH3 + CH3CHOH, which has only a ceiling. It's for single molecules, with no oligomer counted.", "fastest_of_them_at_300_°C": "the same in every method", "log10_of_the_ceiling_on_the_forward_rate_per_s": {"100 °C": {"ωB97M-V": -24.8, "PBE0-D3(BJ)": -23.0, "r²SCAN-D4": -20.1, "ωB97M(2)": -25.5, "CCSD(T)": -25.5}, "200 °C": {"ωB97M-V": -15.4, "PBE0-D3(BJ)": -13.7, "r²SCAN-D4": -11.5, "ωB97M(2)": -16.2, "CCSD(T)": -16.0}, "300 °C": {"ωB97M-V": -9.0, "PBE0-D3(BJ)": -7.6, "r²SCAN-D4": -5.8, "ωB97M(2)": -9.8, "CCSD(T)": -9.6}, "400 °C": {"ωB97M-V": -4.5, "PBE0-D3(BJ)": -3.3, "r²SCAN-D4": -1.8, "ωB97M(2)": -5.2, "CCSD(T)": -5.0}}, "spread_across_methods_in_powers_of_ten": {"100 °C": 5.4, "200 °C": 4.7, "300 °C": 3.9, "400 °C": 3.3}, "°C_at_which_the_ceiling_on_the_forward_rate_reaches_0.01_per_s": {"ωB97M-V": 475, "PBE0-D3(BJ)": 440, "r²SCAN-D4": 395, "ωB97M(2)": 495, "CCSD(T)": 490}, "°C_at_which_Hdmap → CH3N(CH2)CH3 + CH3CHOH_alone_would_split_1%_of_10_Pa_of_its_reactant_at_equilibrium": {"ωB97M-V": 620, "PBE0-D3(BJ)": 575, "r²SCAN-D4": 530, "ωB97M(2)": 645, "CCSD(T)": 640}}, "species": [{"species": "Hdmap", "spin_in_ωB97M-V": "singlet", "in_PBE0-D3(BJ)": {"bond_lengths_Å": {"C–H": [1.09, 1.1], "C–C": [1.51, 1.52], "C–O": [1.41], "O–H": [0.97], "C–N": [1.45]}, "dipole_moment_D": 2.49, "highest_filled_level_eV": -6.66, "orbital_gap_eV": 6.43, "zero_point_energy_kJ_per_mol": 479.6, "entropy_at_298_K_J_per_mol_K": 378, "atoms_Å": "C 0.000 0.000 0.000; H -0.977 0.453 0.172; H 0.469 0.506 -0.846; H -0.152 -1.050 -0.257; C 0.857 0.118 1.237; H 0.996 1.187 1.462; O 0.196 -0.507 2.316; H 0.902 -0.758 2.927; C 2.219 -0.531 1.043; H 2.056 -1.552 0.688; H 2.792 0.005 0.267; N 2.942 -0.609 2.300; C 3.487 0.669 2.703; H 2.696 1.414 2.786; H 3.961 0.574 3.681; H 4.240 1.045 1.990; C 3.970 -1.624 2.274; H 4.763 -1.407 1.538; H 3.531 -2.591 2.026; H 4.436 -1.703 3.257"}}, {"species": "CH3N(CH2)CH3", "spin_in_ωB97M-V": "doublet", "in_PBE0-D3(BJ)": {"bond_lengths_Å": {"C–H": [1.08, 1.09, 1.1], "C–N": [1.37, 1.44]}, "atoms_Å": "C 0.000 0.000 0.000; H 0.278 0.872 -0.575; H 0.413 -0.136 0.989; N -0.320 -1.135 -0.704; C -0.964 -0.959 -1.979; H -2.025 -0.686 -1.873; H -0.462 -0.167 -2.537; H -0.900 -1.882 -2.557; C -0.788 -2.267 0.051; H -0.162 -2.404 0.933; H -0.727 -3.170 -0.558; H -1.830 -2.141 0.384"}}, {"species": "CH3CHOH", "spin_in_ωB97M-V": "doublet", "in_PBE0-D3(BJ)": {"bond_lengths_Å": {"C–H": [1.09, 1.1], "C–C": [1.47], "C–O": [1.37], "O–H": [0.96]}, "atoms_Å": "C 0.000 0.000 0.000; H -0.236 0.514 -0.944; H 0.138 0.775 0.759; H -0.866 -0.601 0.277; C 1.200 -0.850 -0.108; H 1.144 -1.857 -0.511; O 2.364 -0.166 -0.320; H 3.085 -0.787 -0.428"}}, {"species": "CH3", "spin_in_ωB97M-V": "doublet", "in_PBE0-D3(BJ)": {"bond_lengths_Å": {"C–H": [1.08]}, "atoms_Å": "C 0.000 0.000 0.000; H 0.208 0.568 0.894; H -0.318 -1.029 0.076; H 0.110 0.460 -0.970"}}, {"species": "CH3NCH2CH(CH3)OH", "spin_in_ωB97M-V": "doublet", "in_PBE0-D3(BJ)": {"bond_lengths_Å": {"C–H": [1.09, 1.1], "C–N": [1.43], "C–C": [1.51, 1.52], "C–O": [1.41], "O–H": [0.96]}, "atoms_Å": "C 0.000 0.000 0.000; H -0.746 -0.303 -0.750; H -0.556 0.170 0.934; H 0.699 -0.822 0.150; N 0.685 1.180 -0.410; C -0.183 2.289 -0.638; H -0.777 2.088 -1.546; H -0.904 2.421 0.183; C 0.634 3.556 -0.857; H 1.116 3.811 0.099; C -0.219 4.714 -1.310; H -0.711 4.475 -2.255; H 0.397 5.600 -1.462; H -0.983 4.949 -0.566; O 1.620 3.317 -1.835; H 2.008 2.462 -1.615"}}, {"species": "CH3N(CH3)CH2CHCH2", "spin_in_ωB97M-V": "singlet", "in_PBE0-D3(BJ)": {"bond_lengths_Å": {"C–H": [1.08, 1.09, 1.1, 1.11], "C–C": [1.32, 1.49], "C–N": [1.44, 1.45]}, "atoms_Å": "C 0.000 0.000 0.000; H 0.914 -0.580 0.083; H -0.732 -0.118 0.790; C -0.204 0.820 -1.020; H -1.131 1.382 -1.090; C 0.775 1.063 -2.121; H 1.125 2.099 -2.055; H 1.661 0.416 -1.980; N 0.184 0.893 -3.434; C 1.057 1.392 -4.469; H 1.279 2.446 -4.294; H 2.015 0.843 -4.521; H 0.567 1.304 -5.440; C -0.183 -0.482 -3.684; H -0.689 -0.558 -4.647; H -0.863 -0.835 -2.909; H 0.693 -1.155 -3.701"}}, {"species": "H2O", "spin_in_ωB97M-V": "singlet", "in_PBE0-D3(BJ)": {"bond_lengths_Å": {"O–H": [0.96]}, "atoms_Å": "O 0.000 0.000 0.000; H 0.387 0.225 -0.847; H -0.106 -0.952 -0.023"}}, {"species": "CH3CHCHN(CH3)CH3", "spin_in_ωB97M-V": "singlet", "in_PBE0-D3(BJ)": {"bond_lengths_Å": {"C–H": [1.08, 1.09, 1.1], "C–C": [1.34, 1.49], "C–N": [1.38, 1.44]}, "atoms_Å": "C 0.000 0.000 0.000; H 0.729 -0.783 0.218; H 0.479 0.964 0.195; H -0.814 -0.097 0.726; C -0.492 -0.098 -1.405; H -1.197 0.658 -1.734; C -0.122 -1.073 -2.239; H 0.606 -1.809 -1.905; N -0.585 -1.314 -3.518; C -1.485 -0.349 -4.085; H -1.844 -0.713 -5.048; H -2.345 -0.211 -3.428; H -1.012 0.634 -4.238; C 0.368 -1.870 -4.445; H 1.080 -1.122 -4.828; H 0.939 -2.659 -3.953; H -0.156 -2.310 -5.296"}}, {"species": "CH3C(CH2)OH", "spin_in_ωB97M-V": "singlet", "in_PBE0-D3(BJ)": {"bond_lengths_Å": {"C–H": [1.08, 1.09], "C–C": [1.33, 1.49], "C–O": [1.36], "O–H": [0.96]}, "atoms_Å": "C 0.000 0.000 0.000; H 0.723 0.338 -0.733; H 0.051 -1.029 0.321; C -0.925 0.815 0.500; C -1.948 0.435 1.509; H -2.951 0.599 1.110; H -1.843 -0.609 1.794; H -1.848 1.060 2.399; O -1.053 2.122 0.146; H -0.379 2.339 -0.503"}}, {"species": "HN(CH3)2", "spin_in_ωB97M-V": "singlet", "in_PBE0-D3(BJ)": {"bond_lengths_Å": {"C–H": [1.09, 1.1], "C–N": [1.45], "N–H": [1.01]}, "atoms_Å": "C 0.000 0.000 0.000; H -0.868 -0.658 0.091; H -0.229 0.743 -0.765; H 0.844 -0.614 -0.354; N 0.241 0.653 1.266; H 0.952 1.363 1.157; C 0.626 -0.271 2.308; H 1.496 -0.897 2.051; H -0.209 -0.944 2.522; H 0.853 0.274 3.225"}}], "relaxed_again_in_plane_waves": {"method": "From the same search, relaxed in rev-vdW-DF2 with the spin held, and with vibrations by finite differences. Its entropy is harmonic, at 1 bar, with softer modes raised to 50 cm⁻¹.", "species": [{"species": "Hdmap", "in_rev-vdW-DF2": {"spin": "singlet", "entropy_at_298_K_J_per_mol_K": 379, "wavenumbers_cm⁻¹_(imaginary_as_negative)": "72 111 176 224 241 253 308 368 395 422 483 522 575 827 834 912 923 1023 1032 1052 1070 1084 1116 1146 1190 1251 1261 1273 1310 1330 1359 1391 1398 1413 1432 1435 1436 1447 1448 1452 1460 2822 2828 2837 2846 2946 2964 2975 2984 3015 3021 3027 3029 3495"}}]}, "notes_on_the_results": {"doubts": ["The total lacks Hdmap → CH3C(CH2)OH + HN(CH3)2, which has no rate but may be faster."]}, "run_times": ["search over shapes, conformers and spins, with the learned potential OrbMol-v2, 10 runs (3 to 20 atoms): 13 to 86 s each on 4 vCPUs (AMD EPYC, Intel Xeon).", "rev-vdW-DF2 relaxations and vibrations in plane waves, in the DFT code (20 atoms): 1,320 s on 8 vCPUs (AMD EPYC).", "single points in four functionals in plane waves, in the DFT code, 13 runs (3 to 20 atoms): 37 to 263 s each on 8 vCPUs (AMD EPYC).", "PBE0-D3(BJ) relaxations and vibrations, in the DFT code, 3 runs (17 to 20 atoms): 38 to 58 s each on 8 vCPUs (AMD EPYC).", "single points in four functionals, with PBE0's charges and bond orders, in the DFT code, 5 runs (17 to 20 atoms): 35 to 88 s each on 8 vCPUs (AMD EPYC).", "survey of the ways to fall apart, with the learned potential OrbMol-v2 (20 atoms): 58 s on 4 vCPUs (Intel Xeon).", "CCSD(T) in a triple-zeta basis, and MP2 in a quadruple-zeta one, in the DFT code, 6 runs (16 to 20 atoms): 51 to 474 s each on 16 vCPUs (AMD EPYC).", "PBE0-D3(BJ) relaxations and vibrations, in the DFT code, 7 runs (3 to 16 atoms): 7 to 145 s each on 4 vCPUs (AMD EPYC).", "single points in four functionals, with PBE0's charges and bond orders, in the DFT code, 7 runs (3 to 16 atoms): 7 to 95 s each on 4 vCPUs (AMD EPYC).", "CCSD(T) in a triple-zeta basis, and MP2 in a quadruple-zeta one, in the DFT code, 4 runs (8 to 12 atoms): 8 to 90 s each on 8 vCPUs (AMD EPYC).", "CCSD(T) in a triple-zeta basis, and MP2 in a quadruple-zeta one, in the DFT code, 2 runs (3 to 4 atoms): 3 to 4 s each on 4 vCPUs (AMD EPYC).", "search for a saddle point, with the learned potential OrbMol-v2, 4 runs (20 atoms): 228 to 378 s each on 4 vCPUs (AMD EPYC, Intel Xeon).", "PBE0-D3(BJ) saddle search and vibrations, in the DFT code, 2 runs (20 atoms): 66 to 69 s each on 8 vCPUs (AMD EPYC)."]}